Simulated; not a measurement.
{"formula": "Cu3Mg(OH)6Cl2", "space_group": "P-3m1", "property": "sound speeds, the Debye temperature, and rough estimates of the thermal conductivity", "method": {"name": "Christoffel's equation for sound, starting from the crystal as relaxed in r²SCAN+D4", "program": "dft", "run_in": "r²SCAN+D4", "by_quantity": ["Debye temperature, longitudinal speed of sound, transverse speed of sound: r²SCAN+D4, from the elastic constants"], "in_general": "The elastic constants, from strained cells in the ground state's own method, give the speeds and the Debye temperature. Cahill's model gives the conductivity of a glass, and Slack's formula a rough one for the crystal, with no scattering calculated and the anharmonicity guessed from Poisson's ratio. In our test on 51 measured crystals, with r²SCAN's elastic constants, Slack's was typically off by a factor of 2.6, either way. The ground state's own program gives the stresses. Our own scripts fit the elastic constants to them, and apply the published formulas."}, "values": {"longitudinal_sound_speed_of_a_polycrystal_in_km/s": 5.14, "shear_sound_speed_of_a_polycrystal_in_km/s": 2.92, "Debye_mean_of_the_sound_speeds_in_km/s": 3.2, "highest_sound_speed_in_any_direction_in_km/s": 5.84, "lowest_sound_speed_in_any_direction_in_km/s": 2.49, "acoustic_impedance_of_a_polycrystal_in_MRayl": 17.4, "Debye_temperature_from_the_elastic_constants_in_K": 434, "least_lattice_thermal_conductivity_at_300_K_by_Cahill's_model_in_W/(m_K)": 1.11, "lattice_thermal_conductivity_at_300_K_by_Slack's_formula_in_W/(m_K)": 2.4}, "structure": {"cell": {"a": 6.205, "c": 5.721}, "sites": [["Cu", "3e", 0.5, 0, 0], ["Mg", "1a", 0, 0, 0], ["O", "6i", 0.1754, 0.8246, 0.1581], ["H", "6i", 0.2001, 0.7999, 0.3218], ["Cl", "2d", "1/3", "2/3", 0.6278]], "relaxed_in": "r²SCAN+D4", "starting_structure": "a measured one from the Crystallography Open Database"}, "notes_on_the_results": {"notes": ["Sound, from the elastic constants by the DFT code's r²SCAN+D4: in a polycrystal 5.14 km/s lengthwise and 2.92 in shear, from a bulk modulus of 50.9 GPa, a shear modulus of 28.8 GPa and a density of 3.38 g/cm³. Its acoustic impedance is 17.4 MRayl.", "The three waves' speeds in km/s are 5.84, 3.36 and 2.49 along a; 4.51, 2.49 and 2.49 along c. Over all directions they range from 2.49 to 5.84.", "Debye temperature: 434 K, from a mean speed of 3.20 km/s, which is over the single crystal's directions and weights the slowest waves most.", "Cahill's model gives 1.11 W/(m K) at 300 K for the conductivity that its lattice would have as a glass, which is roughly the least that it could have.", "Slack's formula gives 2.4 W/(m K) at 300 K, for 18 atoms in the primitive cell and a Grüneisen parameter of 1.56, which is only guessed from Poisson's ratio, 0.26. No scattering of phonons was calculated.", "A scan of these strained cells with the program dftd4 found no sharp step in D4."]}, "run_times": {"this_calculation": ["r²SCAN+D4 relaxation in a fixed cell for the elastic constants, 5 runs (18 atoms, 5×5×5 k-mesh, spin-polarised): from 8 s (1 step) to 64 s (5 steps) on 16 vCPUs, summing to 1.9 min.", "dftd4, D4 dispersion coefficients under strain (18 atoms): 1 s on 4 vCPUs (AMD EPYC).", "Together these used 31 vCPU-minutes."]}}